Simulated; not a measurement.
{"formula": "PbBiS2Br", "space_group": "P2_1/m", "property": "effective masses", "method": {"name": "r²SCAN+rVV10 without spin–orbit coupling or phonons, as the bare bands' conductivity masses, averaged over each edge's carriers at 300 K", "program": "The DFT code and BoltzTraP2 26.3.1", "known_error": "Without spin–orbit coupling, masses in compounds of Tl, Pb, Bi, Po or At can be far off, and in our tests on two lead chalcogenides were about four times the measured ones or more."}, "notes": ["The layers lie in the bc plane.", "A carrier's mass is the harmonic mean over directions.", "The distance to the next band is the least at one k-point, among the states within 0.1 eV of the edge.", "Spin–orbit coupling on its heavy atoms can change the masses markedly.", "Coordinates of k are in the reciprocal axes of the conventional cell.", "The remaining notes are on the crystal's structure and ground state.", "Without spin–orbit coupling, the gap in r²SCAN+rVV10 of a compound of Pb, Bi or Po can be far wider than the real one, as it is in PbTe and Bi₂Te₃.", "With spin–orbit coupling a gap in r²SCAN+rVV10 is usually too narrow, so it needn't be nearer the real one than the gap without."], "structure": {"cell": {"a": 6.856, "b": 5.34, "c": 8.608, "beta": 107.45}, "sites": [["Pb", "2e", 0.2114, 0.25, 0.4373], ["Bi", "2e", 0.1913, 0.25, 0.9213], ["S", "2e", 0.9359, 0.25, 0.092], ["S", "2e", 0.9346, 0.25, 0.6357], ["Br", "2e", 0.5545, 0.25, 0.2682]], "relaxed_in": "r²SCAN+rVV10", "starting_structure": "a calculated one from the Alexandria database"}, "values": {"electron_mass_mₑ": 0.35, "electron_masses_by_direction_mₑ": {"at 14° from c": 0.23, "at 14° from the normal to the bc plane": 0.39, "along b": 0.67}, "electron_mass_within_layers_mₑ": 0.35, "electron_density_of_states_mass_mₑ": 0.38, "effective_density_of_conduction_states_at_300_K_per_cm3": 5.8e+18, "conduction_bottom_at": "zone-boundary point k = (0.5, 0, 0)", "distance_to_the_next_conduction_band_eV": 1.22, "hole_mass_mₑ": 0.93, "hole_masses_by_direction_mₑ": {"along b": 0.49, "at 9° from c": 1.3, "at 9° from the normal to the bc plane": 2.3}, "hole_mass_within_layers_mₑ": 0.72, "hole_density_of_states_mass_mₑ": 2.6, "effective_density_of_valence_states_at_300_K_per_cm3": 1e+20, "valence_top_at": "zone-boundary point k = (0, 0, 0.5)", "distance_to_the_next_valence_band_eV": 0.0}, "ground_state": {"method": "r²SCAN+rVV10", "program": "dft", "energy_above_hull_meV_per_atom": 75, "magnetic_order": "none"}, "notes_on_the_results": {"notes": ["The interpolation failed our checks on a uniform k-mesh of 160 points, so these masses are from one of 490, with any finer points near the band edges."]}, "run_times": {"this_property": ["r²SCAN+rVV10 single point with band energies, 12 runs (10 atoms, 36 k-points): from 5 s (bands at 257 k-points) to 72 s (bands at 745 k-points) on 16 vCPUs, summing to 3.6 min.", "BoltzTraP2, band interpolation and Boltzmann transport (10 atoms, 4 bands, 812 irreducible k-points): 29 s on 4 vCPUs (AMD EPYC).", "BoltzTraP2, band interpolation and Boltzmann transport (10 atoms, 4 bands, 2,294 irreducible k-points): 2.3 min on 32 vCPUs (AMD EPYC).", "Together these used 2.2 vCPU-hours."]}}